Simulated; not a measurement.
{"formula": "Sr2YInS5", "space_group": "Cmc2_1", "property": "orbital make-up of the electronic states", "method": {"name": "r²SCAN, with Löwdin's projections of the states", "program": "our DFT code", "known_error": "In our tests on 61 crystals, our DFT code and VASP agreed within 0.05 eV on a centre and 1 point on a share nine times in ten, but another choice of orbitals often changes a share by 10 to 60% of itself, and typically moves a centre by 0.1 eV, or by 0.3 for an early metal's d and 0.7 for a metal's p."}, "notes": ["Our DFT code projects the states on free atoms' orbitals, made orthogonal by Löwdin's method, and our own script averages over energy, so counts and shares are approximate.", "A shell's centre is the mean energy of the middle 80% of its filled states, over all its element's atoms, and its marks are the means around their 10% and 90% points. Its count includes its share of the bonds, so a formally empty shell has one too.", "Energies are from the valence-band top, and states are counted down to −17 eV. A shell may have gaps between its marks, so its centre is a mean and needn't be a level. Weight in a distant band can pull a mark far out, and the centre too.", "The shares of the highest filled and the lowest empty state are means over any states that are degenerate with them. Those within 0.3 eV can differ, since a flatter band nearby can outweigh that state.", "The rest of the states lies in shells that aren't named, such as most elements' outer s, or in no orbital, as between the atoms. Most metals' empty p shells aren't projected on, so their neighbours' counts and shares take in part of that weight.", "The empty d shell of Sr is projected on for the shares, and not for the counts.", "The d shells of Sr and Y are wide enough to take in part of the neighbours' states, so their weight in the filled states can be too high.", "These states are calculated without spin–orbit coupling, which would split In 5p.", "The remaining notes are on the crystal's structure and ground state.", "The gap in r²SCAN is typically 20 to 30% too narrow, by our tests."], "values": {"filled_shells": {"Y 4d": {"electrons_per_atom": 1.8, "centre_eV": null, "lower_mark_eV": null, "upper_mark_eV": -0.9}, "In 5s": {"electrons_per_atom": 0.9, "centre_eV": -6.19, "lower_mark_eV": -12.4, "upper_mark_eV": -3.6}, "In 5p": {"electrons_per_atom": 1.6, "centre_eV": null, "lower_mark_eV": null, "upper_mark_eV": -1.8}, "S 3p": {"electrons_per_atom": 5.0, "centre_eV": -1.66, "lower_mark_eV": -3.4, "upper_mark_eV": -0.5}}, "shares_within_0.3_eV_of_the_valence_band_top_percent": {"S 3p": 92, "Sr 4d": 3, "Y 4d": 2, "In 5p": 1, "the rest": 2}, "shares_within_0.3_eV_of_the_conduction_band_bottom_percent": {"In 5s": 34, "S 3p": 20, "Y 4d": 15, "Sr 4d": 12, "In 5p": 4, "the rest": 15}, "shares_of_the_highest_filled_state_percent": {"S 3p": 95, "Sr 4d": 2, "Y 4d": 1, "the rest": 2}, "shares_of_the_lowest_empty_state_percent": {"In 5s": 43, "S 3p": 20, "Sr 4d": 6, "In 5p": 4, "Y 4d": 3, "the rest": 24}}, "structure": {"cell": {"a": 4.039, "b": 17.176, "c": 12.698}, "sites": [["Sr", "4a", 0, 0.1121, 0], ["Sr", "4a", 0, 0.1388, 0.3823], ["Y", "4a", 0, 0.2134, 0.6734], ["In", "4a", 0, 0.4722, 0.2364], ["S", "4a", 0, 0.052, 0.6291], ["S", "4a", 0, 0.2846, 0.0284], ["S", "4a", 0, 0.3162, 0.3161], ["S", "4a", 0, 0.3691, 0.6879], ["S", "4a", 0, 0.4918, 0.9191]], "relaxed_in": "r²SCAN", "starting_structure": "a calculated one from the Alexandria database"}, "ground_state": {"method": "r²SCAN", "program": "our DFT code", "energy_above_hull_meV_per_atom": 14, "magnetic_order": "none"}, "notes_on_the_results": {"notes": ["Part of Y 4d lies far down, among the s bands, which pull its lower mark down to −11.2 eV, and can pull its centre too, which comes out at −3.06 eV, so neither is given as a value.", "Part of In 5p lies far down, among the s bands, which pull its lower mark down to −12.2 eV, and can pull its centre too, which comes out at −5.75 eV, so neither is given as a value."]}, "run_times": {"this_property": ["Our DFT code, r²SCAN single point with density of states, 2 runs (18 atoms, 147 k-points, 980-point k-mesh for the density of states): 77 s to 3.4 min each on 16 vCPUs (AMD EPYC).", "Of these, the runs added for the analysis of the shells (methods run: r²SCAN) used 21 vCPU-minutes.", "Of these, the runs added for the analysis of the band edges (methods run: r²SCAN) used 54 vCPU-minutes.", "A calculation may also rest on runs that weren't added for it."]}}